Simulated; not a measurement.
{"formula": "TaFe6Al5", "space_group": "P2/m", "property": "altermagnetism and spin splitting", "method": {"name": "r²SCAN", "program": "dft", "known_error": "Its classing of a given order agreed with a second analysis for all 137 antiferromagnets in our tests, so it is as sure as the calculated order and structure."}, "notes": ["These values belong to the calculated collinear order, which may well not be the real one, and another order would have others.", "The values leave out spin–orbit coupling.", "The remaining notes are on the crystal's structure and ground state.", "r²SCAN puts the magnetic metals Cr, Fe and Co too low in energy beside many of their compounds, so one that has been made can seem unstable, most of all where that element is among its competing phases.", "r²SCAN can give a metal moments that are too large, or that the real one lacks, and can choose the wrong order."], "structure": {"cell": {"a": 4.134, "b": 5.887, "c": 6.462, "beta": 106.21}, "sites": [["Ta", "1a", 0, 0, 0], ["Fe", "2j", 0.5, 0.2523, 0], ["Fe", "4o", 0.1412, 0.2531, 0.3493], ["Al", "1b", 0, 0.5, 0], ["Al", "2m", 0.3628, 0, 0.6758], ["Al", "2n", 0.3677, 0.5, 0.6799]], "relaxed_in": "r²SCAN", "starting_structure": "a calculated one from the Alexandria database"}, "values": {"is_altermagnet": false, "largest_spin_moment_within_a_sphere_μB": 2.05, "best_other_order_less_best_altermagnet_meV_per_magnetic_atom": -46}, "ground_state": {"method": "r²SCAN", "program": "dft", "energy_above_hull_meV_per_atom": 72, "magnetic_order": "antiferromagnetic"}, "notes_on_the_results": {"notes": ["In the calculated order, spins are parallel out to 2.53 Å, and opposed in all of the Fe2–Fe2 pairs at 2.91 Å and in all of the Fe1–Fe1 pairs at 2.92 Å. An element's sites are numbered as they come in the structure. The real crystal's pattern can be another.", "It isn't an altermagnet, since a translation takes one spin's atoms to the other's, which makes the two spins' bands the same at every k-point. Of the orders that were searched, the best altermagnet lies 46 meV per Fe higher. That compares the best order of each sort on the structure and k-points of the search's rougher runs, and so leaves out what each gains by relaxing.", "The remaining notes are on the crystal's structure and ground state.", "The crystal's relaxation began in space group Cmmm with 12 atoms in the primitive cell, and didn't keep that symmetry."]}}